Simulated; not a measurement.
{"material": "Zr₂Cu on N-terminated diamond(001)", "family": "contacts to diamond", "design": {"semiconductor": "diamond", "face": "(001)", "contact": "Zr2Cu", "termination": "N"}, "name": "Zr₂Cu on N-terminated diamond(001)", "semiconductor": "diamond", "semiconductor_face": "(001)", "contact": "Zr2Cu", "contact_structure": "relaxed from COD 1524981", "contact_space_group": "I4/mmm", "spin": "none, so any magnetic order is left out", "terminating_element": "N", "segregated_element": null, "method": "Periodic cells of alternating semiconductor and contact, each with two interfaces and its own orientation of the contact, which takes the strain. The learned potential PET-MAD chose each cell's endings and arrangement. Our DFT code then relaxed all but the semiconductor's middle in r²SCAN (PAW, 480 eV). A barrier joins r²SCAN's Fermi level to the bulk's HSE06 band edges through the electrostatic potential in that middle, with spin–orbit coupling in the valence edge. It and the interface energy are means of the cell's two interfaces. The interface energy is against the bulk semiconductor and the strained contact, whose strain energy is the learned potential's, at the chemical potentials given, which are in the middle of any range that is left free, and against the pure element for any added atoms. That with no reservoir has each cell at the potentials that favour it least, of those that the two crystals allow. A relaxation has settled once its forces are under 0.12 eV/Å and the next step promises under 0.03 eV, or once they are under 0.35 eV/Å and two steps have gained under 0.03 eV.", "check_against_measurements": {"summary": "This method failed its comparison with measurements on such contacts. Against published hole barriers of 38 contacts on bare or terminated diamond, it was 0.62 eV off (root mean square), and 0.31 eV too high on average. The difference between two contacts or terminations was 0.66 eV off, which ties with the 0.67 eV of predicting none. Compounds and interface energies are unchecked. That comparison came before terminated faces were made to keep their order, and a rerun of most of those cases was no better. The calculated gap is 5.30 eV, against a measured 5.47 (as quoted by Baumann and Nemanich, Journal of Applied Physics 83, 2072, 1998). So these values are this method's, and aren't known to be a real contact's.", "properties": {}}, "notes": ["with one cell, the barrier is that of the arrangement found, and another search could give a different one", "every interface is clean and at 0 K; the search lets the outer 3 to 4 Å of each crystal mix, which for a reactive metal can take up most or all of the contact, as that may be only 11 Å thick", "the search is short and can miss the lowest arrangement, and the barriers have no image lowering or band bending", "the k-mesh is shifted to leave out the zone's centre, so states at a band's very edge aren't sampled; a negative barrier means that the Fermi level lies in the band, and its size is rough", "VASP supplied the band edges' small steps from the k-mesh to the true extrema, and the spin–orbit shift", "each face has one terminating atom for each of its outer atoms, and the search favoured arrangements that keep that layer on it under the contact"], "electron_barrier_eV": 3.91, "hole_barrier_eV": 1.38, "hse06_band_gap_eV": 5.3, "interface_energy_J_per_m2": 1.28, "interface_energy_with_no_reservoir_J_per_m2": 1.28, "values_are": "means over the cells", "cells_without_a_result": 0, "barrier_standard_error_eV": 0.17, "barrier_standard_error_is": "from the 0.17 eV by which such a contact's cells usually scatter", "chemical_potentials_against_the_elements_eV": {"C": 0.0, "Zr": -0.1, "Cu": -0.2}, "cells": [{"contact_face": "(001)", "contact_strains_percent": [-1.0, -1.0], "area_angstrom2": 50.7, "formula": "C160Cu15N16Zr30", "electron_barrier_eV": 3.91, "hole_barrier_eV": 1.38, "interface_energy_J_per_m2": 1.28, "k_mesh": [4, 4, 1], "largest_force_eV_per_angstrom": 0.192, "relaxation_settled": true, "thickest_mixed_layer_angstrom": 0.0, "contact_atoms": 45, "contact_atoms_over_3.6_angstrom_from_the_semiconductors": 35, "structure_from_the_learned_potential": {"lattice_angstrom": [[5.035, 5.035, 0.0], [-5.035, 5.035, 0.0], [-0.439, 2.638, 36.461]], "species": ["Cu", "Cu", "Cu", "Cu", "Cu", "Zr", "Zr", "Zr", "Zr", "Zr", "N", "N", "N", "N", "N", "N", "N", "N", "C", "C", "C", "C", "C", "C", "C", "C", "C", "C", "C", "C", "C", "C", "C", "C", "C", "C", "C", "C", "C", "C", "C", "C", "C", "C", "C", "C", "C", "C", "C", "C", "C", "C", "C", "C", "C", "C", "C", "C", "C", "C", "C", "C", "C", "C", "C", "C", "C", "C", "C", "C", "C", "C", "C", "C", "C", "C", "C", "C", "C", "C", "C", "C", "C", "C", "C", "C", "C", "C", "C", "C", "C", "C", "C", "C", "C", "C", "C", "C", "C", "C", "C", "C", "C", "C", "C", "C", "C", "C", "C", "C", "C", "C", "C", "C", "C", "C", "C", "C", "C", "C", "C", "C", "C", "C", "C", "C", "C", "C", "C", "C", "C", "C", "C", "C", "C", "C", "C", "C", "C", "C", "C", "C", "C", "C", "C", "C", "C", "C", "C", "C", "C", "C", "C", "C", "C", "C", "C", "C", "C", "C", "C", "C", "C", "C", "C", "C", "C", "C", "C", "C", "C", "C", "C", "C", "C", "C", "C", "C", "N", "N", "N", "N", "N", "N", "N", "N", "Zr", "Zr", "Zr", "Zr", "Zr", "Cu", "Cu", "Cu", "Cu", "Cu", "Zr", "Zr", "Zr", "Zr", "Zr", "Zr", "Zr", "Zr", "Zr", "Zr", "Cu", "Cu", "Cu", "Cu", "Cu", "Zr", "Zr", "Zr", "Zr", "Zr", "Zr", "Zr", "Zr", "Zr", "Zr"], "cartesian_positions_angstrom": [[0.355, 9.019, -11.426], [1.206, 1.951, -11.406], [-1.046, 6.026, -11.365], [2.001, 4.912, -11.304], [-2.161, 3.149, -11.185], [-1.041, 1.074, -9.714], [-1.616, 8.364, -9.685], [0.895, 6.669, -9.611], [-2.784, 5.258, -9.274], [0.229, 3.496, -9.126], [-4.63, 5.064, -8.566], [1.978, 2.351, -8.484], [3.465, 4.985, -7.943], [-1.315, 2.472, -7.898], [1.158, 5.037, -7.899], [-0.966, 7.519, -7.896], [-1.142, 5.01, -7.88], [1.338, 7.635, -7.863], [4.805, 5.025, -7.301], [-2.317, 7.491, -7.234], [-2.358, 5.009, -7.11], [2.379, 5.026, -7.098], [-2.528, 2.527, -7.085], [-0.164, 2.56, -7.088], [0.122, 7.574, -7.047], [0.012, 5.066, -7.035], [-0.01, 1.271, -6.326], [-2.464, 6.273, -6.28], [2.491, 3.75, -6.25], [-0.002, 8.845, -6.25], [-2.502, 3.789, -6.205], [2.492, 6.292, -6.181], [-0.028, 3.779, -6.176], [0.03, 6.309, -6.151], [-3.764, 6.282, -5.415], [3.78, 6.285, -5.351], [3.769, 3.768, -5.355], [-3.781, 3.815, -5.349], [1.251, 3.731, -5.336], [-1.252, 6.306, -5.321], [-1.271, 3.785, -5.296], [1.265, 6.296, -5.292], [-3.772, 5.048, -4.465], [1.254, 2.495, -4.464], [3.774, 5.034, -4.46], [-1.262, 7.549, -4.445], [-1.258, 2.518, -4.44], [1.259, 7.567, -4.441], [1.266, 5.021, -4.439], [-1.261, 5.041, -4.425], [0.0, 0.0, -3.561], [0.0, 2.518, -3.561], [-2.518, 2.518, -3.561], [-2.518, 5.036, -3.561], [2.518, 2.518, -3.561], [2.518, 5.036, -3.561], [0.0, 5.036, -3.561], [0.0, 7.553, -3.561], [0.0, 1.259, -2.67], [0.0, 3.777, -2.67], [-2.518, 3.777, -2.67], [-2.518, 6.294, -2.67], [2.518, 3.777, -2.67], [2.518, 6.294, -2.67], [0.0, 6.294, -2.67], [0.0, 8.812, -2.67], [-3.777, 3.777, -1.78], [1.259, 1.259, -1.78], [-1.259, 1.259, -1.78], [-1.259, 3.777, -1.78], [-1.259, 6.294, -1.78], [3.777, 3.777, -1.78], [1.259, 3.777, -1.78], [1.259, 6.294, -1.78], [-3.777, 5.036, -0.89], [1.259, 2.518, -0.89], [-1.259, 2.518, -0.89], [-1.259, 5.036, -0.89], [-1.259, 7.553, -0.89], [3.777, 5.036, -0.89], [1.259, 5.036, -0.89], [1.259, 7.553, -0.89], [-2.518, 2.518, 0.0], [-2.518, 5.036, 0.0], [0.0, 0.0, 0.0], [0.0, 2.518, 0.0], [0.0, 5.036, 0.0], [0.0, 7.553, 0.0], [2.518, 2.518, 0.0], [2.518, 5.036, 0.0], [-2.518, 3.777, 0.89], [-2.518, 6.294, 0.89], [0.0, 1.259, 0.89], [0.0, 3.777, 0.89], [0.0, 6.294, 0.89], [0.0, 8.812, 0.89], [2.518, 3.777, 0.89], [2.518, 6.294, 0.89], [-1.259, 1.259, 1.78], [-1.259, 3.777, 1.78], [-3.777, 3.777, 1.78], [1.259, 1.259, 1.78], [1.259, 3.777, 1.78], [1.259, 6.294, 1.78], [-1.259, 6.294, 1.78], [3.777, 3.777, 1.78], [-1.259, 2.518, 2.67], [-1.259, 5.036, 2.67], [-3.777, 5.036, 2.67], [1.259, 2.518, 2.67], [1.259, 5.036, 2.67], [1.259, 7.553, 2.67], [-1.259, 7.553, 2.67], [3.777, 5.036, 2.67], [0.0, 0.0, 3.561], [0.0, 2.518, 3.561], [-2.518, 2.518, 3.561], [-2.518, 5.036, 3.561], [2.518, 2.518, 3.561], [2.518, 5.036, 3.561], [0.0, 5.036, 3.561], [0.0, 7.553, 3.561], [0.01, 1.259, 4.448], [2.532, 3.773, 4.448], [2.526, 6.297, 4.444], [-2.518, 3.777, 4.447], [-0.009, 3.779, 4.449], [0.005, 6.292, 4.45], [-2.505, 6.293, 4.449], [0.004, 8.812, 4.45], [-1.252, 1.253, 5.336], [-3.764, 6.288, 5.338], [-1.265, 3.783, 5.34], [1.262, 3.774, 5.326], [-3.774, 3.778, 5.341], [1.268, 6.294, 5.331], [-1.25, 6.297, 5.345], [-1.251, 8.809, 5.349], [3.78, 5.024, 6.232], [-1.262, 2.521, 6.217], [1.261, 5.031, 6.221], [1.264, 7.558, 6.221], [1.266, 2.508, 6.217], [-1.247, 5.049, 6.237], [-1.26, 7.55, 6.244], [-3.761, 5.036, 6.236], [0.005, 2.505, 7.081], [-2.524, 2.541, 7.102], [2.519, 5.02, 7.112], [0.008, 5.048, 7.116], [5.047, 5.027, 7.111], [0.008, 7.559, 7.126], [-2.501, 5.055, 7.143], [-2.524, 7.528, 7.141], [2.52, 6.3, 7.953], [0.013, 3.764, 7.951], [-0.013, 1.242, 7.98], [-2.505, 3.82, 8.016], [2.52, 3.732, 8.014], [0.006, 8.814, 8.028], [0.008, 6.314, 8.028], [-2.529, 6.298, 8.092], [3.747, 6.28, 8.822], [-1.219, 3.775, 8.841], [1.297, 6.298, 8.853], [1.241, 3.763, 8.868], [-1.259, 8.788, 8.917], [-3.751, 3.809, 8.92], [1.199, 1.284, 8.948], [-1.245, 6.285, 8.993], [-1.27, 2.492, 9.7], [3.656, 5.015, 9.718], [1.269, 5.024, 9.746], [-1.095, 4.995, 9.752], [1.399, 7.57, 9.756], [1.099, 2.548, 9.775], [-3.972, 5.103, 9.903], [-1.027, 7.569, 9.966], [2.436, 4.962, 10.524], [-0.117, 2.55, 10.546], [4.746, 5.078, 10.564], [0.062, 5.082, 10.561], [-2.42, 2.525, 10.561], [0.318, 7.606, 10.606], [-3.236, 5.208, 11.154], [-1.647, 7.535, 11.245], [-1.482, 4.061, 11.785], [1.532, 2.283, 11.934], [2.903, 5.93, 12.265], [0.358, 9.244, 12.343], [-0.203, 6.465, 12.382], [0.918, 4.392, 13.839], [1.804, 7.691, 13.952], [-0.202, 1.539, 14.026], [-2.453, 5.608, 14.072], [3.428, 3.569, 14.091], [-0.31, 6.624, 15.668], [-1.28, 3.629, 15.522], [2.662, 5.632, 15.666], [1.662, 2.554, 15.742], [-4.422, 4.563, 15.709], [-1.352, 8.618, 17.861], [-2.343, 5.578, 17.82], [1.7, 7.626, 17.831], [0.655, 4.605, 17.853], [-0.357, 1.583, 17.841], [2.671, 5.616, 19.57], [1.674, 2.584, 19.553], [-4.359, 4.589, 19.55], [-0.331, 6.614, 19.544], [-1.356, 3.593, 19.575], [-1.333, 8.612, 21.287], [-2.34, 5.593, 21.276], [1.65, 7.606, 21.297], [0.657, 4.618, 21.31], [-0.333, 1.581, 21.266], [2.736, 5.633, 23.418], [1.684, 2.604, 23.393], [-4.354, 4.563, 23.45], [-0.401, 6.57, 23.607], [-1.374, 3.577, 23.462]]}, "structure_relaxed_in_r2scan": {"lattice_angstrom": [[5.035, 5.035, 0.0], [-5.035, 5.035, 0.0], [-0.532, 2.62, 36.751]], "species": ["Cu", "Cu", "Cu", "Cu", "Cu", "Zr", "Zr", "Zr", "Zr", "Zr", "N", "N", "N", "N", "N", "N", "N", "N", "C", "C", "C", "C", "C", "C", "C", "C", "C", "C", "C", "C", "C", "C", "C", "C", "C", "C", "C", "C", "C", "C", "C", "C", "C", "C", "C", "C", "C", "C", "C", "C", "C", "C", "C", "C", "C", "C", "C", "C", "C", "C", "C", "C", "C", "C", "C", "C", "C", "C", "C", "C", "C", "C", "C", "C", "C", "C", "C", "C", "C", "C", "C", "C", "C", "C", "C", "C", "C", "C", "C", "C", "C", "C", "C", "C", "C", "C", "C", "C", "C", "C", "C", "C", "C", "C", "C", "C", "C", "C", "C", "C", "C", "C", "C", "C", "C", "C", "C", "C", "C", "C", "C", "C", "C", "C", "C", "C", "C", "C", "C", "C", "C", "C", "C", "C", "C", "C", "C", "C", "C", "C", "C", "C", "C", "C", "C", "C", "C", "C", "C", "C", "C", "C", "C", "C", "C", "C", "C", "C", "C", "C", "C", "C", "C", "C", "C", "C", "C", "C", "C", "C", "C", "C", "C", "C", "C", "C", "C", "C", "N", "N", "N", "N", "N", "N", "N", "N", "Zr", "Zr", "Zr", "Zr", "Zr", "Cu", "Cu", "Cu", "Cu", "Cu", "Zr", "Zr", "Zr", "Zr", "Zr", "Zr", "Zr", "Zr", "Zr", "Zr", "Cu", "Cu", "Cu", "Cu", "Cu", "Zr", "Zr", "Zr", "Zr", "Zr", "Zr", "Zr", "Zr", "Zr", "Zr"], "cartesian_positions_angstrom": [[0.441, 9.051, -11.48], [1.235, 1.969, -11.473], [-0.953, 5.942, -11.388], [2.01, 4.773, -11.366], [-2.038, 3.19, -11.301], [-1.078, 1.047, -9.726], [-1.51, 8.279, -9.716], [1.053, 6.646, -9.687], [-2.762, 5.249, -9.28], [0.271, 3.469, -9.111], [-4.615, 5.06, -8.585], [1.979, 2.368, -8.516], [3.489, 4.977, -7.948], [-1.32, 2.484, -7.909], [1.167, 5.017, -7.92], [-1.014, 7.525, -7.863], [-1.148, 5.024, -7.878], [1.32, 7.612, -7.886], [4.812, 5.017, -7.303], [-2.329, 7.495, -7.236], [-2.361, 5.013, -7.11], [2.387, 5.008, -7.111], [-2.532, 2.53, -7.106], [-0.163, 2.556, -7.09], [0.113, 7.572, -7.061], [0.012, 5.068, -7.051], [-0.014, 1.262, -6.325], [-2.471, 6.274, -6.271], [2.489, 3.736, -6.26], [0.008, 8.846, -6.251], [-2.498, 3.79, -6.214], [2.492, 6.286, -6.206], [-0.035, 3.773, -6.182], [0.037, 6.311, -6.161], [-3.772, 6.284, -5.409], [3.772, 6.28, -5.361], [3.771, 3.78, -5.363], [-3.772, 3.809, -5.355], [1.249, 3.74, -5.347], [-1.247, 6.312, -5.324], [-1.267, 3.782, -5.3], [1.269, 6.296, -5.301], [-3.774, 5.045, -4.467], [1.254, 2.501, -4.467], [3.775, 5.034, -4.458], [-1.259, 7.562, -4.448], [-1.259, 2.51, -4.444], [1.26, 7.566, -4.442], [1.265, 5.022, -4.441], [-1.262, 5.042, -4.432], [0.0, 0.0, -3.561], [0.0, 2.518, -3.561], [-2.518, 2.518, -3.561], [-2.518, 5.036, -3.561], [2.518, 2.518, -3.561], [2.518, 5.036, -3.561], [0.0, 5.036, -3.561], [0.0, 7.553, -3.561], [0.0, 1.259, -2.67], [0.0, 3.777, -2.67], [-2.518, 3.777, -2.67], [-2.518, 6.294, -2.67], [2.518, 3.777, -2.67], [2.518, 6.294, -2.67], [0.0, 6.294, -2.67], [0.0, 8.812, -2.67], [-3.777, 3.777, -1.78], [1.259, 1.259, -1.78], [-1.259, 1.259, -1.78], [-1.259, 3.777, -1.78], [-1.259, 6.294, -1.78], [3.777, 3.777, -1.78], [1.259, 3.777, -1.78], [1.259, 6.294, -1.78], [-3.777, 5.036, -0.89], [1.259, 2.518, -0.89], [-1.259, 2.518, -0.89], [-1.259, 5.036, -0.89], [-1.259, 7.553, -0.89], [3.777, 5.036, -0.89], [1.259, 5.036, -0.89], [1.259, 7.553, -0.89], [-2.518, 2.518, 0.0], [-2.518, 5.036, 0.0], [0.0, 0.0, 0.0], [0.0, 2.518, 0.0], [0.0, 5.036, 0.0], [0.0, 7.553, 0.0], [2.518, 2.518, 0.0], [2.518, 5.036, 0.0], [-2.518, 3.777, 0.89], [-2.518, 6.294, 0.89], [0.0, 1.259, 0.89], [0.0, 3.777, 0.89], [0.0, 6.294, 0.89], [0.0, 8.812, 0.89], [2.518, 3.777, 0.89], [2.518, 6.294, 0.89], [-1.259, 1.259, 1.78], [-1.259, 3.777, 1.78], [-3.777, 3.777, 1.78], [1.259, 1.259, 1.78], [1.259, 3.777, 1.78], [1.259, 6.294, 1.78], [-1.259, 6.294, 1.78], [3.777, 3.777, 1.78], [-1.259, 2.518, 2.67], [-1.259, 5.036, 2.67], [-3.777, 5.036, 2.67], [1.259, 2.518, 2.67], [1.259, 5.036, 2.67], [1.259, 7.553, 2.67], [-1.259, 7.553, 2.67], [3.777, 5.036, 2.67], [0.0, 0.0, 3.561], [0.0, 2.518, 3.561], [-2.518, 2.518, 3.561], [-2.518, 5.036, 3.561], [2.518, 2.518, 3.561], [2.518, 5.036, 3.561], [0.0, 5.036, 3.561], [0.0, 7.553, 3.561], [0.004, 1.258, 4.45], [2.516, 3.775, 4.451], [2.517, 6.294, 4.449], [-2.518, 3.778, 4.451], [-0.002, 3.777, 4.451], [-0.005, 6.296, 4.452], [-2.516, 6.294, 4.451], [-0.001, 8.812, 4.452], [-1.259, 1.257, 5.335], [-3.772, 6.291, 5.341], [-1.261, 3.778, 5.342], [1.257, 3.774, 5.339], [-3.776, 3.778, 5.342], [1.258, 6.297, 5.335], [-1.261, 6.299, 5.347], [-1.262, 8.811, 5.342], [3.772, 5.028, 6.229], [-1.262, 2.518, 6.224], [1.258, 5.036, 6.224], [1.257, 7.558, 6.23], [1.26, 2.507, 6.229], [-1.259, 5.047, 6.235], [-1.262, 7.554, 6.245], [-3.774, 5.037, 6.238], [0.002, 2.508, 7.1], [-2.525, 2.536, 7.111], [2.512, 5.018, 7.112], [0.001, 5.044, 7.114], [5.033, 5.027, 7.117], [0.002, 7.558, 7.132], [-2.512, 5.061, 7.14], [-2.523, 7.536, 7.142], [2.508, 6.293, 7.966], [0.01, 3.769, 7.968], [-0.017, 1.24, 7.995], [-2.505, 3.82, 8.017], [2.513, 3.739, 8.026], [0.007, 8.811, 8.036], [0.008, 6.309, 8.031], [-2.522, 6.306, 8.091], [3.737, 6.278, 8.831], [-1.222, 3.78, 8.851], [1.286, 6.304, 8.874], [1.24, 3.763, 8.884], [-1.266, 8.778, 8.923], [-3.746, 3.817, 8.93], [1.208, 1.279, 8.943], [-1.24, 6.292, 8.999], [-1.269, 2.486, 9.719], [3.663, 5.016, 9.732], [1.273, 5.024, 9.774], [-1.093, 4.996, 9.76], [1.392, 7.58, 9.781], [1.102, 2.541, 9.78], [-3.967, 5.093, 9.908], [-1.034, 7.572, 9.977], [2.455, 4.977, 10.555], [-0.111, 2.53, 10.548], [4.788, 5.065, 10.536], [0.062, 5.07, 10.579], [-2.424, 2.537, 10.588], [0.291, 7.612, 10.619], [-3.236, 5.186, 11.186], [-1.676, 7.527, 11.26], [-1.527, 4.084, 11.783], [1.505, 2.303, 11.95], [2.747, 5.945, 12.349], [0.261, 9.337, 12.386], [-0.173, 6.501, 12.395], [0.797, 4.363, 13.966], [1.788, 7.811, 14.03], [-0.29, 1.618, 14.062], [-2.48, 5.593, 14.14], [3.339, 3.531, 14.134], [-0.338, 6.626, 15.69], [-1.335, 3.611, 15.688], [2.619, 5.586, 15.753], [1.608, 2.533, 15.829], [-4.474, 4.583, 15.761], [-1.397, 8.599, 17.952], [-2.391, 5.584, 17.908], [1.644, 7.611, 17.931], [0.615, 4.612, 17.946], [-0.408, 1.564, 17.961], [2.62, 5.592, 19.726], [1.63, 2.568, 19.695], [-4.387, 4.591, 19.678], [-0.377, 6.59, 19.705], [-1.391, 3.586, 19.696], [-1.366, 8.614, 21.44], [-2.385, 5.568, 21.463], [1.623, 7.603, 21.473], [0.618, 4.592, 21.498], [-0.37, 1.58, 21.459], [2.699, 5.593, 23.644], [1.658, 2.61, 23.589], [-4.392, 4.59, 23.654], [-0.435, 6.572, 23.719], [-1.435, 3.554, 23.723]]}}], "run_times": ["structure search with the learned potential PET-MAD (221 atoms): 1,148 s on 16 vCPUs (Intel Xeon).", "r²SCAN relaxation in our DFT code (221 atoms): 401 s on 16 vCPUs (Intel Xeon).", "r²SCAN single point in our DFT code (221 atoms): 1,473 s on 16 vCPUs (AMD EPYC)."]}